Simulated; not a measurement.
{"formula": "Y6Fe2Pd", "space_group": "Immm", "property": "relaxed structure and formation energy", "method": {"name": "r²SCAN", "program": "dft", "known_error": "On magnetic metals in our tests, it missed measured formation enthalpies by 0.08 eV per atom and volumes by 2% on average. Its competing phases and elements may have used any of our builds. Put on one zero, their energies agreed within 0.13 meV per atom in nine of ten, but about one magnetic run in fifty ended in another state."}, "notes": ["A learned potential took the relaxation's first steps, and DFT finished it. No distortion of lower symmetry was looked for, except any that an order of spins or orbitals brings, so the crystal may be unstable against one.", "The hull is built from a list of measured and predicted phases of these elements, in the same method. Most of those were relaxed by a learned potential and then loosely by DFT, which in a few left the potential's cell as it was.", "In our tests the cohesive energies of 22 transition metals missed by 0.4 eV per atom on average, and a compound carries its elements' errors in proportion.", "The states at the Fermi level are averaged over about 0.1 eV.", "A label such as Y1 counts that element's sites, in the structure's order.", "Our list of phases has no other structure of this formula, so none was compared.", "r²SCAN puts the magnetic metals Cr, Fe and Co too low in energy beside many of their compounds, so one that has been made can seem unstable, most of all where that element is among its competing phases. In our tests, the formation energies of CoSb, Co₂P, Zr₂Co, HfCo₂, FeGe, FeSi and Cr₃Si lay about 0.1 to 0.2 eV per atom above measured ones, but those of Pt's alloys with Cr or Fe (CrPt₃, FePt, FePt₃ and Fe₃Pt) lay about as far below.", "r²SCAN can give a metal moments that are too large, or that the real one lacks, and can choose the wrong order."], "structure": {"cell": {"a": 9.402, "b": 9.768, "c": 9.796}, "sites": [["Y", "8l", 0, 0.1972, 0.1824], ["Y", "8m", 0.3086, 0, 0.2534], ["Y", "8n", 0.32, 0.2622, 0], ["Fe", "4e", 0.1257, 0, 0], ["Fe", "4i", 0, 0, 0.3905], ["Pd", "2b", 0, 0.5, 0.5], ["Pd", "2d", 0.5, 0, 0.5]], "relaxed_in": "r²SCAN", "before_relaxation": {"source": "a calculated one from the Alexandria database", "space_group": "Immm", "cell": {"a": 9.467, "b": 9.5, "c": 9.799}, "sites": [["Y", "8l", 0, 0.203, 0.1858], ["Y", "8m", 0.2989, 0, 0.2216], ["Y", "8n", 0.3133, 0.289, 0], ["Fe", "4e", 0.1148, 0, 0], ["Fe", "4i", 0, 0, 0.391], ["Pd", "2b", 0, 0.5, 0.5], ["Pd", "2d", 0.5, 0, 0.5]]}}, "values": {"formation_energy_eV_per_atom": -0.124, "energy_above_hull_meV_per_atom": 94, "cohesive_energy_eV_per_atom": 4.36, "band_gap_eV": 0.0, "states_at_fermi_level_per_eV_per_atom": 0.81, "unenhanced_sommerfeld_coefficient_mJ_per_K2_per_mol_of_atoms": 1.91, "density_g_per_cm3": 5.55, "volume_Å3_per_atom": 24.99, "magnetic_order": "antiferromagnetic", "kind_of_order_is_decided_in_this_method": true, "net_moment_μB_per_formula_unit": 0.0, "dimensions_of_bonding": 3, "is_polar": false, "nearest_neighbours_Å": {"Fe–Fe": 2.15, "Y–Fe": 2.8, "Y–Pd": 3.01}, "neighbours": {"Y1": "3 Fe (1 at 2.80 and 2 at 2.88 Å), 1 Pd at 3.46 Å and 9 Y at 3.52 to 3.57 Å", "Y2": "2 Pd at 3.01 and 3.07 Å, 2 Fe at 3.02 and 3.20 Å and 9 Y at 3.52 to 3.60 Å", "Y3": "3 Fe (2 at 3.07 and 1 at 3.15 Å), 2 Pd at 3.07 and 3.80 Å and 9 Y (1 at 3.38, 6 at 3.56 and 2 at 3.57 Å)", "Fe1": "1 Fe at 2.36 Å, 8 Y (4 at 2.88, 2 at 3.02 and 2 at 3.15 Å) and 1 Pd at 3.52 Å", "Fe2": "1 Fe at 2.15 Å and 8 Y (2 at 2.80, 4 at 3.07 and 2 at 3.20 Å)", "Pd1": "8 Y at 3.07 Å and 2 Fe at 3.52 Å", "Pd2": "12 Y (4 at 3.01, 4 at 3.46 and 4 at 3.80 Å) [distorted icosahedron]"}, "lowest_mixture_of_other_formulas": [{"formula": "Y3Pd", "space_group": "Pnma", "share_of_atoms": 0.444, "formation_energy_eV_per_atom": -0.481, "structure_is_from": "the Materials Project"}, {"formula": "Y6Fe23", "space_group": "Fm-3m", "share_of_atoms": 0.28, "formation_energy_eV_per_atom": -0.017, "structure_is_from": "the Materials Project"}, {"formula": "Y", "share_of_atoms": 0.275}], "energy_above_that_mixture_meV_per_atom": 94}, "notes_on_the_results": {"notes": ["The formation energy is relative to hcp Y (ferromagnetic in r²SCAN, unlike the real metal; the moments lower that metal by about 40 meV per Y atom), ferromagnetic bcc Fe and fcc Pd (ferromagnetic in r²SCAN, unlike the real metal; the moments lower that metal by about 10 meV per Pd atom)."]}, "run_times": {"relaxation_and_ground_state": ["The learned potential PET-OMat, first guess at the structure, which DFT may not use (18 atoms): 7 s on 4 vCPUs (AMD EPYC).", "r²SCAN single point, 2 runs (18 atoms): 27 s (96 k-points, light settings) and 55 s (3×3×3 k-mesh, spin-polarised) on 4 vCPUs (Intel Xeon).", "r²SCAN single point, 27 runs (spin-polarised): from 16 s (18 atoms, 96 k-points, light settings) to 4.2 min (36 atoms, 48 k-points, light settings) on 16 vCPUs, summing to 34 min.", "r²SCAN relaxation, 2 runs (spin-polarised): 1.9 min (18 atoms, 96 k-points, 9 steps) and 2.3 min (36 atoms, 54 k-points, 8 steps) on 16 vCPUs.", "r²SCAN single point with band energies (36 atoms, 96 k-points, bands at 84 k-points, spin-polarised): 4.7 min on 16 vCPUs (Intel Xeon).", "Together these used 12 vCPU-hours."]}}